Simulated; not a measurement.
{"formula": "Au2SnTe3", "space_group": "C2/m", "property": "orbital make-up of the electronic states", "method": {"name": "r²SCAN+rVV10, with Löwdin's projections of the states", "program": "our DFT code", "known_error": "In our tests on 61 crystals, our DFT code and VASP agreed within 0.05 eV on a centre and 1 point on a share nine times in ten, but another choice of orbitals often changes a share by 10 to 60% of itself, and typically moves a centre by 0.1 eV, or by 0.3 for an early metal's d and 0.7 for a metal's p."}, "notes": ["Our DFT code projects the states on free atoms' orbitals, made orthogonal by Löwdin's method, and our own script averages over energy, so counts and shares are approximate.", "A shell's centre is the mean energy of the middle 80% of its filled states, over all its element's atoms, and its marks are the means around their 10% and 90% points. Its count includes its share of the bonds, so a formally empty shell has one too.", "Energies are from the Fermi level, and states are counted down to −12 eV, or −17 for Sn 5s, Sn 5p, Te 5s and Te 5p. A shell may have gaps between its marks, so its centre is a mean and needn't be a level. Weight in a distant band can pull a mark far out, and the centre too.", "Densities of states are of both spins, and are converged to about 5%, except beside narrow peaks and in dips. Those at the Fermi level are averaged over about 0.1 eV, so beside a steep edge they take in its tail.", "The rest of the states lies in shells that aren't named, such as most elements' outer s, or in no orbital, as between the atoms. Most metals' empty p shells aren't projected on, so their neighbours' counts and shares take in part of that weight.", "These states are calculated without spin–orbit coupling, which would split Au 5d, Sn 5p and Te 5p."], "caution": "The crystal's structure or ground state is in some doubt; see the notes after the results.", "structure": {"cell": {"a": 23.105, "b": 4.259, "c": 7.29, "beta": 95.72}, "sites": [["Au", "4i", 0.0393, 0, 0.1595], ["Au", "4i", 0.3144, 0, 0.6652], ["Sn", "4i", 0.3451, 0, 0.0271], ["Te", "4i", 0.084, 0, 0.8099], ["Te", "4i", 0.2625, 0, 0.2988], ["Te", "4i", 0.428, 0, 0.6266]], "relaxed_in": "r²SCAN+rVV10", "starting_structure": "a calculated one from the Alexandria database"}, "values": {"filled_shells": {"Au 5d": {"electrons_per_atom": 9.7, "centre_eV": -4.48, "lower_mark_eV": -5.7, "upper_mark_eV": -2.4}, "Sn 5s": {"electrons_per_atom": 1.6, "centre_eV": -7.28, "lower_mark_eV": -10.9, "upper_mark_eV": -2.0}, "Sn 5p": {"electrons_per_atom": 2.2, "centre_eV": null, "lower_mark_eV": null, "upper_mark_eV": -1.3}, "Te 5s": {"electrons_per_atom": 1.9, "centre_eV": -11.52, "lower_mark_eV": -12.5, "upper_mark_eV": -6.2}, "Te 5p": {"electrons_per_atom": 4.3, "centre_eV": -3.08, "lower_mark_eV": -6.0, "upper_mark_eV": -0.6}}, "states_at_the_fermi_level_per_eV_per_atom": 0.44, "mean_states_per_eV_per_atom_in_ranges_from_the_fermi_level": {"−1.5 to 0 eV": 0.57, "−0.3 to 0 eV": 0.5, "0 to 0.3 eV": 0.41, "0 to 1.5 eV": 0.23}, "shares_at_the_fermi_level_percent": {"Te 5p": 64, "Au 5d": 17, "Sn 5s": 6, "Sn 5p": 6, "Te 5s": 2, "the rest": 5}, "states_at_the_fermi_level_per_eV_per_atom_of_its_element": {"Au 5d": 0.22, "Sn 5s": 0.17, "Sn 5p": 0.15, "Te 5s": 0.017, "Te 5p": 0.56}}, "ground_state": {"method": "r²SCAN+rVV10", "program": "our DFT code", "energy_above_hull_meV_per_atom": 120, "magnetic_order": "none"}, "notes_on_the_results": {"notes": ["Part of Sn 5p lies far down, among the s bands, which pull its lower mark down to −10.4 eV, and can pull its centre too, which comes out at −4.11 eV, so neither is given as a value.", "Within 1.5 eV of the Fermi level the density of states, per eV and atom and averaged over about 0.1 eV, is highest (0.73) at −1.20 eV. Unaveraged, it is under 0.002, as in a gap or a very light band, from about +0.93 to +1.13 eV.", "The remaining notes are on the crystal's structure and ground state.", "Another structure of this formula, one built by analogy in space group Cc, lies 12 meV per atom below the crystal."]}, "run_times": {"this_property": ["Our DFT code, r²SCAN+rVV10 single point with density of states (12 atoms, 405 k-points, 2,304-point k-mesh for the density of states): 3.6 min on 16 vCPUs (Intel Xeon)."]}}